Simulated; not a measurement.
{"formula": "Ga2CrTe4", "space_group": "P-3m1", "property": "orbital make-up of the electronic states", "method": {"name": "r²SCAN+rVV10, with Löwdin's projections of the states", "program": "our DFT code", "known_error": "In our tests on 61 crystals, our DFT code and VASP agreed within 0.05 eV on a centre and 1 point on a share nine times in ten, but another choice of orbitals often changes a share by 10 to 60% of itself, and typically moves a centre by 0.1 eV, or by 0.3 for an early metal's d and 0.7 for a metal's p."}, "notes": ["Our DFT code projects the states on free atoms' orbitals, made orthogonal by Löwdin's method, and our own script averages over energy, so counts and shares are approximate.", "A shell's centre is the mean energy of the middle 80% of its filled states, over all its element's atoms, and its marks are the means around their 10% and 90% points. Its count includes its share of the bonds, so a formally empty shell has one too.", "Energies are from the Fermi level, and states are counted down to −17 eV. A shell may have gaps between its marks, so its centre is a mean and needn't be a level. Weight in a distant band can pull a mark far out, and the centre too.", "Densities of states are of both spins, and are converged to about 5%, except beside narrow peaks and in dips. Those at the Fermi level are averaged over about 0.1 eV, so beside a steep edge they take in its tail.", "The rest of the states lies in shells that aren't named, such as most elements' outer s, or in no orbital, as between the atoms. Most metals' empty p shells aren't projected on, so their neighbours' counts and shares take in part of that weight.", "These states are calculated without spin–orbit coupling, which would split Te 5p.", "The remaining notes are on the crystal's structure and ground state.", "r²SCAN+rVV10 can give a metal moments that are too large, or that the real one lacks, and can choose the wrong order."], "caution": "The crystal's structure or ground state is in some doubt; see the notes after the results.", "values": {"filled_shells": {"Ga 4s": {"electrons_per_atom": 1.2, "centre_eV": -7.87, "lower_mark_eV": -12.9, "upper_mark_eV": -3.8}, "Ga 4p": {"electrons_per_atom": 1.8, "centre_eV": null, "lower_mark_eV": null, "upper_mark_eV": -2.8}, "Cr 3d": {"electrons_per_atom": 4.9, "centre_eV": -2.44, "lower_mark_eV": -4.3, "upper_mark_eV": -1.0}, "Te 5s": {"electrons_per_atom": 1.7, "centre_eV": -12.2, "lower_mark_eV": -13.2, "upper_mark_eV": -8.1}, "Te 5p": {"electrons_per_atom": 4.3, "centre_eV": -3.73, "lower_mark_eV": -6.5, "upper_mark_eV": -2.0}}, "states_at_the_fermi_level_per_eV_per_atom": 0.35, "mean_states_per_eV_per_atom_in_ranges_from_the_fermi_level": {"−1.5 to 0 eV": 0.16, "−0.3 to 0 eV": 0.33, "0 to 0.3 eV": 0.35, "0 to 1.5 eV": 0.47}, "shares_at_the_fermi_level_percent": {"Te 5p": 36, "Cr 3d": 34, "Ga 4s": 14, "Te 5s": 6, "Ga 4p": 6, "the rest": 4}, "states_at_the_fermi_level_per_eV_per_atom_of_its_element": {"Ga 4s": 0.17, "Ga 4p": 0.069, "Cr 3d": 0.83, "Te 5s": 0.038, "Te 5p": 0.22}}, "structure": {"cell": {"a": 4.144, "c": 13.867}, "sites": [["Ga", "2d", "1/3", "2/3", 0.2912], ["Cr", "1a", 0, 0, 0], ["Te", "2d", "1/3", "2/3", 0.1031], ["Te", "2d", "1/3", "2/3", 0.6215]], "relaxed_in": "r²SCAN+rVV10", "starting_structure": "a calculated one, made by putting other elements into a structure from the Materials Project or the Crystallography Open Database and relaxing it with the learned potential PET-OMat"}, "ground_state": {"method": "r²SCAN+rVV10", "program": "our DFT code", "energy_above_hull_meV_per_atom": 43, "magnetic_order": "ferromagnetic", "kind_of_order_is_decided_in_this_method": false}, "notes_on_the_results": {"notes": ["Part of Ga 4p lies far down, among the s bands, which pull its lower mark down to −12.6 eV, and can pull its centre too, which comes out at −5.84 eV, so neither is given as a value.", "Within 1.5 eV of the Fermi level the density of states, per eV and atom and averaged over about 0.1 eV, is highest (0.77) at +0.80 eV. It stays above half of that from +0.53 to +1.23 eV. Within 1.5 eV of the Fermi level it is lowest (0.009) at −0.75 eV.", "The remaining notes are on the crystal's structure and ground state.", "The magnetic order is undecided, since the lowest states are too close to rank with confidence."]}, "run_times": {"this_property": ["Our DFT code, r²SCAN+rVV10 single point with density of states (7 atoms, 300 k-points, 1,620-point k-mesh for the density of states, spin-polarised): 34 s on 16 vCPUs (AMD EPYC)."]}}